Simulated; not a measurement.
{"formula": "BiMg2O2(PO4)", "space_group": "Pnma", "property": "lattice thermal conductivity", "of": {"temperature_K": 300}, "method": {"name": "the phonons' Boltzmann equation with three-phonon, four-phonon and isotope scattering, and wave-like tunnelling between branches, on forces from r²SCAN", "program": "The DFT code, phono3py 4.13 and FourPhonon 1.3, with our own scripts for the force constants", "known_error": "In our test of r²SCAN near 300 K on 44 crystals that are bonded in three dimensions, it lay typically 13% above single crystals' measured values and 50% above polycrystals', and one in ten was off by a factor of 2."}, "notes": ["The crystal is taken as perfectly ordered, and any mixing of its elements on one kind of site, as in a solid solution, would usually lower the conductivity, and greatly if their masses differ widely.", "The conductivity is a mean over directions, for the perfect lattice as it is at 0 K, whether or not that survives to this temperature.", "The force constants were fitted to the forces in 36 randomly displaced supercells, with Born charges found by perturbation theory with r²SCAN.", "The strongest bonds set the cubic forces' share, which says little of a loosely held atom.", "The carriers' medians are weighted by the heat that each mode carries, and that of the free path needn't be the product of the other two. These medians follow whichever modes still carry the heat, so more scattering can raise them.", "Branches are counted from the lowest at each wavevector.", "The phonons' mesh has 105 wavevectors, and a listed mode's share of the heat is that of all its equivalent wavevectors together. The modes nearest Γ also stand for the longer waves that the mesh misses, so their shares, and those of the lowest frequencies, depend on the mesh. The four-phonon rates are sampled at random, so the lifetime and share of a mode that is scattered mostly that way can be far off.", "Tunnelling between branches is in the conductivity, and is left out of the shares of the heat and of the medians.", "The grains' walls are taken to scatter every phonon.", "Wavevectors q are in the reciprocal axes of the conventional cell.", "The vibrations are calculated without spin–orbit coupling, which can shift them with such heavy atoms.", "The remaining notes are on the crystal's structure and ground state.", "With spin–orbit coupling a gap in r²SCAN is usually too narrow, so it needn't be nearer the real one than the gap without."], "caution": "Some of these results are doubtful; see the notes after them.", "values": {"conductivity_W_per_m_K": 3.8, "conductivity_by_axis_W_per_m_K": null, "isotopically_pure_conductivity_W_per_m_K": 3.8, "conductivity_in_100_nm_grains_W_per_m_K": 2.9, "frequency_below_which_heat_is_carried_in_100_nm_grains_cm-1": {"50%": 97, "90%": 326}, "percent_of_heat_by_the_lowest_three_branches_in_100_nm_grains": 32, "lattice_thermal_diffusivity_mm2_per_s": 1.6, "isochoric_heat_capacity_MJ_per_m3_K": 2.38, "heat_carriers": {"median_free_path_nm": 21, "median_speed_km_per_s": 2.5, "median_lifetime_ps": 11, "percent_of_heat_capacity_that_carries_half_the_heat": 1.2}, "frequency_below_which_heat_is_carried_cm-1": {"50%": 56, "90%": 258}, "percent_of_heat_by_frequency_cm-1": {"0 to 50": 28, "50 to 100": 34, "100 to 150": 11, "150 to 200": 7, "200 to 250": 8, "250 to 300": 4, "300 to 350": 1, "350 to 400": 1, "400 to 450": 1, "over 450": 4}, "percent_of_heat_by_branch": {"1": 13, "2": 18, "3": 6, "4": 16, "5": 5, "6": 1, "7 to 120": 41}, "modes_that_carry_the_most_heat": [{"branch": 4, "at": "q = (0, 0, 1/5)", "equivalent_wavevectors": 2, "frequency_cm-1": 50, "speed_km_per_s": 5.4, "lifetime_ps": 34, "percent_of_heat": 8.4}, {"branch": 4, "at": "q = (0, 1/7, 0)", "equivalent_wavevectors": 2, "frequency_cm-1": 56, "speed_km_per_s": 4.3, "lifetime_ps": 18, "percent_of_heat": 3.2}, {"branch": 2, "at": "q = (0, 1/7, 1/5)", "equivalent_wavevectors": 4, "frequency_cm-1": 46, "speed_km_per_s": 3.2, "lifetime_ps": 17, "percent_of_heat": 2.9}, {"branch": 2, "at": "q = (0, 0, 1/5)", "equivalent_wavevectors": 2, "frequency_cm-1": 26, "speed_km_per_s": 2.9, "lifetime_ps": 38, "percent_of_heat": 2.8}, {"branch": 5, "at": "q = (1/3, 0, 1/5)", "equivalent_wavevectors": 4, "frequency_cm-1": 61, "speed_km_per_s": 3.6, "lifetime_ps": 13, "percent_of_heat": 2.7}, {"branch": 1, "at": "q = (0, 1/7, 0)", "equivalent_wavevectors": 2, "frequency_cm-1": 23, "speed_km_per_s": 2.5, "lifetime_ps": 47, "percent_of_heat": 2.7}, {"branch": 2, "at": "q = (0, 1/7, 0)", "equivalent_wavevectors": 2, "frequency_cm-1": 27, "speed_km_per_s": 2.9, "lifetime_ps": 33, "percent_of_heat": 2.6}, {"branch": 2, "at": "q = (1/3, 0, 1/5)", "equivalent_wavevectors": 4, "frequency_cm-1": 38, "speed_km_per_s": 2.5, "lifetime_ps": 23, "percent_of_heat": 2.4}], "heat_capacity_weighted_anharmonic_linewidth_percent_of_frequency": 2.6, "cubic_forces_at_classical_thermal_displacements_percent_of_harmonic": 14, "four_phonon_percent_of_heat_carrying_phonons_scattering": 18, "tunnelling_percent_of_conductivity": 14}, "structure": {"cell": {"a": 11.901, "b": 5.286, "c": 7.808}, "sites": [["Bi", "4c", 0.0971, 0.25, 0.0088], ["Mg", "4c", 0.4011, 0.25, 0.1906], ["Mg", "4c", 0.4058, 0.25, 0.7984], ["P", "4c", 0.1983, 0.25, 0.4823], ["O", "4c", 0.2551, 0.25, 0.3068], ["O", "4c", 0.284, 0.25, 0.6274], ["O", "8d", 0.0045, 0.5019, 0.8281], ["O", "8d", 0.1245, 0.0077, 0.4946]], "relaxed_in": "r²SCAN", "starting_structure": "a calculated one from the Materials Project"}, "ground_state": {"method": "r²SCAN", "program": "dft", "energy_above_hull_meV_per_atom": 0, "magnetic_order": "none"}, "notes_on_the_results": {"notes": ["The values by direction aren't settled, since the mesh of phonons is too coarse for them.", "The conductivity would be 28% higher without four-phonon scattering, and unchanged in the relaxation-time approximation.", "Our own correction for the longest sound waves, which phono3py's mesh samples poorly, gives 14% of the conductivity.", "Tunnelling isn't calculated again for the mean values without four-phonon scattering, with one isotope of each element and in grains, but is held at 0.54 W/(m K).", "By the fitted force constants, the lowest optical mode at Γ is 43 cm⁻¹, moving the atoms mostly along b, with 86% of its kinetic energy on Bi; and the lowest mode of the waves that double the cell, at q = (1/2, 0, 0), is 32 cm⁻¹, moving the atoms mostly along b, with 70% of its kinetic energy on Bi and 17% on O. Under 40 cm⁻¹ the fit can be off by tens of cm⁻¹, and can hide a weak instability.", "A separate calculation of its harmonic spectrum, by frozen waves, found no imaginary mode at its own wavevectors.", "The remaining notes are on the crystal's structure and ground state.", "The ground state's band edges weren't searched for again with spin–orbit coupling, so its gap with that may be too wide.", "Without spin–orbit coupling, a wide gap in r²SCAN of an oxide of Bi is typically within about 10% of the measured edge of absorption."]}, "run_times": {"this_property": ["Drawing of randomly displaced supercells: 3 s on 4 vCPUs (Intel Xeon).", "r²SCAN single point, 40 runs: from 12 s (120 atoms, 2 k-points) to 89 s (200 atoms, 6 k-points) on 16 vCPUs (AMD EPYC), summing to 19 min.", "r²SCAN DFPT permittivity and Born charges with their ground state (40 atoms, 24 k-points, further k-points of its own for the field's response): 60 s on 16 vCPUs (AMD EPYC).", "phono3py and FourPhonon, phonon Boltzmann transport with three-phonon scattering and randomly sampled four-phonon processes, after a fit of force constants to given forces (40 atoms, 105 three-phonon q-points): 6.5 min on 16 vCPUs (Intel Xeon).", "Together these used 7.1 vCPU-hours."]}}